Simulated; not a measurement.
{"formula": "ZrTiPd6", "space_group": "P4/mmm", "property": "electric field gradients and quadrupole couplings", "method": {"name": "r²SCAN", "program": "our DFT code", "known_error": "In our tests on 74 crystals, none a known magnet or with a U, 83 quadrupole couplings lay typically 10% from the measured ones, but small ones can be far off, and in four salts with nearly degenerate d orbitals Fe's Mössbauer splittings were mostly 1.6 to 3 times too large."}, "notes": ["The gradients are for atoms at rest. Vzz is the tensor's principal value of largest size. A coupling is the size of eQVzz/h, for the isotope's tabulated quadrupole moment Q (Stone, IAEA, INDC(NDS)-0833, 2021). A site's number counts its element's sites in the structure's order.", "The gradients are those of the magnetic state, whose order, uneven filling of the orbitals or slight distortion can give a site a gradient or an asymmetry that the structure's symmetry forbids. Where it makes a site's atoms differ, the largest is given. An NQR line leaves out the hyperfine field of that order, which would split it."], "caution": "Some of these results are doubtful; see the notes after them.", "structure": {"cell": {"a": 3.949, "c": 7.887}, "sites": [["Zr", "1a", 0, 0, 0], ["Ti", "1b", 0, 0, 0.5], ["Pd", "1c", 0.5, 0.5, 0], ["Pd", "1d", 0.5, 0.5, 0.5], ["Pd", "4i", 0, 0.5, 0.2565]], "relaxed_in": "r²SCAN", "starting_structure": "a calculated one from the Alexandria database"}, "values": {"sites": {"Zr": {"Vzz_1e21_V_per_m2": 0.1, "asymmetry": 0.0, "isotope": "91Zr", "quadrupole_coupling_size_MHz": 0.446, "highest_NQR_line_MHz": 0.134}, "Ti": {"Vzz_1e21_V_per_m2": 0.93, "asymmetry": 0.0, "Vzz_axis": "along c", "isotope": "49Ti", "quadrupole_coupling_size_MHz": 5.55, "highest_NQR_line_MHz": 1.19}, "Pd1": {"Vzz_1e21_V_per_m2": -10.1, "asymmetry": 0.0, "isotope": "105Pd", "quadrupole_coupling_size_MHz": 161, "highest_NQR_line_MHz": 48.4}, "Pd2": {"Vzz_1e21_V_per_m2": -7.12, "asymmetry": 0.0, "isotope": "105Pd", "quadrupole_coupling_size_MHz": 114, "highest_NQR_line_MHz": 34.1}, "Pd3": {"Vzz_1e21_V_per_m2": -8.89, "asymmetry": 0.01, "isotope": "105Pd", "quadrupole_coupling_size_MHz": 142, "highest_NQR_line_MHz": 42.6}}}, "ground_state": {"method": "r²SCAN", "program": "our DFT code", "energy_above_hull_meV_per_atom": 17, "magnetic_order": "antiferromagnetic", "kind_of_order_is_decided_in_this_method": false}, "notes_on_the_results": {"notes": ["The gradient at Pd1, Pd2 and Pd3 is what is left of large parts that cancel. In our repeats of gradients over 0.3 × 10²¹ V/m² that passed our other checks, our DFT code's and VASP's sizes differed by over a quarter at 3 of 36 sites of Pd and 12 of 55 of Pt.", "At Zr, Pd1, Pd2 and Pd3, a coarser mesh of k-points may change the gradient by up to a quarter, or by 0.04 × 10²¹ V/m² where it is small.", "The remaining notes are on the crystal's structure and ground state.", "The magnetic order is undecided, since the lowest states are too close to rank with confidence. DFT often gives a metal weak moments that the real one lacks, so this one's may not be real."]}, "run_times": {"this_property": ["Our DFT code, r²SCAN single point with electric field gradients, 2 runs (16 atoms, spin-polarised): 48 s (392 k-points) and 79 s (800 k-points) on 16 vCPUs (AMD EPYC)."]}}